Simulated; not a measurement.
{"formula": "W2GaSi3", "space_group": "P4mm", "property": "relaxed structure and formation energy", "method": {"name": "r²SCAN", "program": "our DFT code", "known_error": "On alloys and other crystals with few anions or none in our tests, it missed measured formation enthalpies by 0.05 eV per atom and volumes by 1.5% on average. Its competing phases and elements may have used any of our builds. Put on one zero, their energies agreed within 0.13 meV per atom in nine of ten, but about one magnetic run in fifty ended in another state."}, "notes": ["A learned potential took the relaxation's first steps, and DFT finished it. No distortion of lower symmetry was looked for, except any that an order of spins or orbitals brings, so the crystal may be unstable against one.", "The values with spin–orbit coupling rest on a further run, with no atom moved. All the others leave it out. In our tests on six compounds, our DFT code and VASP differed by 0.01 eV per atom on average in the coupling's effect on the formation energy.", "The hull is built from a list of measured and predicted phases of these elements, in the same method. Most of those were relaxed by a learned potential and then loosely by DFT, which in a few left the potential's cell as it was.", "In our tests the cohesive energies of 22 transition metals missed by 0.4 eV per atom on average, and a compound carries its elements' errors in proportion.", "The states at the Fermi level are averaged over about 0.1 eV.", "A label such as W1 counts that element's sites, in the structure's order.", "The formation energy is relative to bcc W, α-Ga and diamond Si.", "Our list of phases has no other structure of this formula, so none was compared."], "structure": {"cell": {"a": 3.217, "c": 8.035}, "sites": [["W", "1a", 0, 0, 0], ["W", "1b", 0.5, 0.5, 0.4825], ["Ga", "1a", 0, 0, 0.6633], ["Si", "1a", 0, 0, 0.3289], ["Si", "1b", 0.5, 0.5, 0.161], ["Si", "1b", 0.5, 0.5, 0.833]], "relaxed_in": "r²SCAN", "before_relaxation": {"source": "a guess, made by putting other elements into another crystal's structure, and relaxing or resizing it with learned potentials", "space_group": "P4mm", "cell": {"a": 3.205, "c": 8.01}, "sites": [["W", "1a", 0, 0, 0], ["W", "1b", 0.5, 0.5, 0.4836], ["Ga", "1a", 0, 0, 0.6618], ["Si", "1a", 0, 0, 0.3296], ["Si", "1b", 0.5, 0.5, 0.1618], ["Si", "1b", 0.5, 0.5, 0.8323]]}}, "values": {"formation_energy_eV_per_atom": -0.19, "energy_above_hull_meV_per_atom": 64, "cohesive_energy_eV_per_atom": 5.65, "band_gap_eV": 0.0, "states_at_fermi_level_per_eV_per_atom": 0.3, "unenhanced_sommerfeld_coefficient_mJ_per_K2_per_mol_of_atoms": 0.71, "density_g_per_cm3": 10.42, "volume_Å3_per_atom": 13.86, "magnetic_order": "none", "formation_energy_with_spin_orbit_eV_per_atom": -0.171, "band_gap_with_spin_orbit_eV": 0.0, "states_at_fermi_level_with_spin_orbit_per_eV_per_atom": 0.3, "dimensions_of_bonding": 3, "is_polar": true, "nearest_neighbours_Å": {"W–Si": 2.58, "Si–Si": 2.64, "Ga–Si": 2.65}, "neighbours": {"W1": "9 Si (4 at 2.62 and 5 at 2.64 Å), 1 Ga at 2.71 Å and 4 W at 3.22 Å", "W2": "6 Si (1 at 2.58, 4 at 2.59 and 1 at 2.82 Å), 4 Ga at 2.70 Å and 4 W at 3.22 Å", "Ga": "5 Si (4 at 2.65 and 1 at 2.69 Å) and 5 W (4 at 2.70 and 1 at 2.71 Å)", "Si1": "5 W (4 at 2.59 and 1 at 2.64 Å), 4 Si at 2.64 Å and 1 Ga at 2.69 Å", "Si2": "5 W (1 at 2.58 and 4 at 2.62 Å) and 5 Si at 2.64 Å", "Si3": "1 Si at 2.64 Å, 5 W (4 at 2.64 and 1 at 2.82 Å) and 4 Ga at 2.65 Å"}, "shortest_distances_of_other_pairs_Å": {"Ga–Ga": 3.22}, "lowest_mixture_of_other_formulas": [{"formula": "WSi2", "space_group": "I4/mmm", "share_of_atoms": 0.5, "formation_energy_eV_per_atom": -0.312, "structure_is_from": "the Materials Project"}, {"formula": "W3Si4", "space_group": "I4/mmm", "share_of_atoms": 0.292, "formation_energy_eV_per_atom": -0.27, "structure_is_from": "Alexandria"}, {"formula": "WGa4", "space_group": "Im-3m", "share_of_atoms": 0.208, "formation_energy_eV_per_atom": -0.091, "structure_is_by_analogy": true}], "energy_above_that_mixture_meV_per_atom": 64}, "notes_on_the_results": {"notes": ["The relaxed crystal is itself among the listed phases, one built by analogy with a form of W₂AlSi₃.", "No lower state came from starting with parallel spins."]}, "run_times": {"relaxation_and_ground_state": ["The learned potential PET-MAD, first guess at the structure, which DFT may not use (6 atoms): 15 s on 4 vCPUs (AMD EPYC).", "Our DFT code, r²SCAN single point, 5 runs (6 atoms): from 6 s (384 k-points, light settings) to 11 s (1,014 k-points) on 4 vCPUs (AMD EPYC), summing to 43 s.", "Our DFT code, r²SCAN relaxation (6 atoms, 432 k-points, 5 steps): 10 s on 4 vCPUs (AMD EPYC).", "Our DFT code, r²SCAN relaxation (6 atoms, 1,014 k-points, 4 steps): 9 s on 16 vCPUs (AMD EPYC).", "Our DFT code, r²SCAN single point with band energies (6 atoms, 576 k-points, bands at 234 k-points): 14 s on 4 vCPUs (AMD EPYC).", "Our DFT code, r²SCAN single point with density of states (6 atoms, 324 k-points, 2,592-point k-mesh for the density of states): 12 s on 4 vCPUs (AMD EPYC).", "Our DFT code, r²SCAN+SOC single point with density of states (6 atoms, 324 k-points, 2,592-point k-mesh for the density of states): 16 s on 16 vCPUs (AMD EPYC).", "Together these used 13 vCPU-minutes."]}}